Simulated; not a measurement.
{"kind": "a ferroelectric domain wall in a random alloy", "material": "Al₀.₅₀₀Sc₀.₅₀₀N", "phase": "wurtzite (P6₃mc), whose non-polar parent has flat hexagonal layers. That phase is assumed, and needn't be the stable one, nor switch in practice", "condition": "on its own relaxed lattice", "wall": "180° wall on (10-10), the zigzag inversion boundary IDB*", "method": "Plane-wave PAW DFT at 0 K, with no applied field and no zero-point energy, in the DFT code, whose builds are named with the runs below. The main method is r²SCAN+rVV10, on whose forces the structures were relaxed. The periodic cell has 216 sites and two walls, and is 26 Å long. It holds one random arrangement (number 3), with the guests spread evenly over the planes, and its lattice is the single domain's, relaxed in the host's shape. The wall's energy is the mean of four walls, from two cells in which the domains have changed places, so that the alloy's local preference for either domain cancels. One wall was then put at four places, 2.9 Å apart, which climbing elastic bands join, with the wall held flat, so that all the rows of atoms in one plane reverse together. A wall that moves row by row meets lower barriers. The learned potential PET-MAD proposed starts and steps. It relaxed 6 shaken copies of each single domain, 11 of each place of the wall and several starting paths for each band, and DFT tried the lowest. A copy of a single domain in which a row had reversed wasn't counted, though in a rich alloy one can be lower. The values in r²SCAN, PBEsol, LDA and HSE06 are single points on the main method's structures, stretched as each one's lattice of the pure host is, which tend to agree better than separate relaxations would. In a rich alloy the pure host's stretch leaves the other methods under stress. The DFT code's energies are on a shifted 2×2×1 k-mesh, at a cutoff of 540 eV (510 in HSE06). Its search for lower electronic states was on for each of those points, which were closed shells, without spin.", "numerical_checks": "One arrangement in a small cell is only a sample. Along one series of AlScN the wall's energy strayed from a smooth trend by up to about 20%. Barriers hold only for the cell that is named, since in AlN eight lone defects' effects on one changed by 100% of their mean size, on average, in a cell of twice the area.", "series": ["The 180° wall on (10-10), the zigzag inversion boundary IDB*, in AlN alloyed with Sc, in arrangement 3, changing the share of its Al that is replaced", "The 180° wall on (10-10), the zigzag inversion boundary IDB*, in AlN with about 50% of its Al replaced, in arrangement 3, changing the guests"], "lab_check": "No measured barrier or binding energy was found, nor any directly measured wall energy, so those are unchecked. The main method met five of six marks on walls' structure and gap, which were set beforehand. At GaN's (10-10) wall one domain's Ga layers lie 7.5 pm along c from the other's N layers, against a measured 8 ± 1 (7% less), and the wall expands by 4.7 pm, against 0 ± 4, which is the miss (1.7% of the planes' spacing; Labat et al., doi:10.1021/acsnano.5b03857). That plane is lower than (11-20), as is seen. The gap there is unchanged within 0.4%, where luminescence suggests a fall of 0.55% (arXiv:1607.04036). That met its mark only barely, so small changes of a gap shouldn't be trusted. In GaN with 31% Sc, the steps between facing columns are 2% larger for the metals, and 15% smaller for N, than those imaged in a film that its authors modelled at that share (arXiv:2312.08645).", "wall_energy_mJ_per_m2": {"r²SCAN+rVV10": 179, "r²SCAN": 176, "PBEsol": 163, "LDA": 171, "HSE06": 171}, "mean_barrier_of_the_three_steps_in_both_directions_mJ_per_m2": {"r²SCAN+rVV10": 150, "r²SCAN": 152, "PBEsol": 130, "LDA": 137, "HSE06": 147}, "agreement": "The methods agree on the sign of the wall's energy, and span 9% of the largest value. The methods agree on the sign of the mean barrier to one step of the wall, and span 14% of the largest value.", "frame": "The wall lies in the xy plane, with the domain A above it and B below, and a step moves it upwards, so that B grows. From the non-polar parent, A's cations are shifted against its anions towards +x, and B's towards −x, and at a 90° wall both towards +z as well. A row is a line of atoms along x.", "steps": [{"band": 1, "cations_in_the_rows_that_reverse": {"Sc": 6, "Al": 6}, "barrier_upwards_and_downwards_eV": {"r²SCAN+rVV10": [0.581, 0.581], "r²SCAN": [0.585, 0.591], "PBEsol": [0.52, 0.513], "LDA": [0.557, 0.538], "HSE06": [0.547, 0.564]}}, {"band": 2, "cations_in_the_rows_that_reverse": {"Sc": 6, "Al": 6}, "barrier_upwards_and_downwards_eV": {"r²SCAN+rVV10": [1.044, 1.651], "r²SCAN": [1.067, 1.672], "PBEsol": [0.892, 1.445], "LDA": [0.919, 1.485], "HSE06": [1.03, 1.641]}}, {"band": 3, "cations_in_the_rows_that_reverse": {"Al": 6, "Sc": 4}, "barrier_upwards_and_downwards_eV": {"r²SCAN+rVV10": [0.748, 0.909], "r²SCAN": [0.752, 0.92], "PBEsol": [0.646, 0.783], "LDA": [0.666, 0.819], "HSE06": [0.714, 0.885]}}], "in_r²SCAN+rVV10": {"lattice_Å": {"a": 3.382, "c": 4.827}, "shift_between_the_domains_as_a_share_of_the_pure_host's": 0.661, "wall's_area_in_the_cell_Å2": 97.9, "pure_host's_wall_energy_mJ_per_m2": 257, "bonds_and_charges": {"about": "An ion's neighbours are the counter-ions within 1.27 times the mean of its three shortest bonds.", "in_a_single_domain": {"Sc": {"ions_by_number_of_neighbours": {"4": 25, "5": 29}, "shortest_mean_longest_bond_Å": [1.996, 2.147, 2.665], "least_and_most_Bader_charge": [1.86, 1.91]}, "N": {"least_and_most_Bader_charge": [-2.5, -1.8]}, "Al": {"ions_by_number_of_neighbours": {"4": 54}, "shortest_mean_longest_bond_Å": [1.844, 1.921, 2.02], "least_and_most_Bader_charge": [2.47, 2.5]}}, "within_2.9_Å_of_the_walls": {"Sc": {"ions_by_number_of_neighbours": {"4": 11, "5": 13}, "shortest_mean_longest_bond_Å": [1.995, 2.147, 2.62], "least_and_most_Bader_charge": [1.86, 1.91]}, "N": {"least_and_most_Bader_charge": [-2.48, -1.99]}, "Al": {"ions_by_number_of_neighbours": {"4": 24}, "shortest_mean_longest_bond_Å": [1.83, 1.922, 2.052], "least_and_most_Bader_charge": [2.47, 2.5]}}}}, "gap_on_the_k-mesh,_which_misses_Γ,_in_a_single_domain_and_with_the_walls_eV": {"r²SCAN+rVV10": [3.44, 3.27], "HSE06": [4.31, 4.13]}, "structure_in_r²SCAN+rVV10": {"about": "The atoms within 2.9 Å of the plane where the domains were joined, in Å.", "cell": [[9.654, 0.0, 0.0], [0.0, 10.145, 0.0], [-0.085, 1.493, 26.404]], "atoms": ["Sc -0.084 6.699 -2.040", "N 2.504 6.770 -1.928", "Sc -0.072 0.138 -2.015", "N 2.528 -0.169 -2.057", "Al -0.358 3.370 -1.951", "N 2.693 3.576 -1.906", "Al 4.491 6.869 -1.882", "N 7.512 6.764 -2.154", "Al 4.484 -0.133 -1.925", "N 7.499 0.188 -1.861", "Sc 4.757 3.480 -1.875", "N 7.336 3.261 -1.867", "Al 2.096 8.437 -1.037", "N 0.128 8.480 -1.052", "Sc 2.432 1.729 -1.000", "N 0.334 1.893 -1.121", "Al 2.143 5.068 -0.981", "N 0.095 4.929 -0.954", "Sc 7.137 8.483 -1.061", "N 4.947 8.464 -0.924", "Al 6.886 1.671 -0.966", "N 4.882 1.506 -0.931", "Sc 7.167 5.121 -0.962", "N 5.005 5.331 -0.926", "Sc 0.073 8.437 0.993", "N 2.242 8.473 0.838", "Sc 0.111 1.766 0.919", "N 2.226 1.766 1.047", "Al 0.277 5.008 0.955", "N 2.210 4.958 0.923", "Al 5.124 8.480 0.994", "N 7.138 8.447 1.004", "Al 5.069 1.676 0.980", "N 7.055 1.831 0.928", "Al 5.081 5.094 0.949", "N 6.953 4.951 1.056", "Sc 2.547 10.155 2.026", "N -0.070 10.188 2.144", "Al 2.712 3.365 1.848", "N -0.296 3.507 1.855", "Sc 2.640 6.767 1.901", "N -0.159 6.590 1.865", "Sc 7.390 10.217 2.019", "N 4.745 10.160 1.982", "Al 7.478 3.425 1.920", "N 4.595 3.386 1.696", "Sc 7.336 6.653 2.030", "N 4.822 6.798 1.989"]}, "run_times": ["r²SCAN+rVV10 relaxation of the unit cell, with starts or steps proposed by the learned potential PET-MAD, and its Berry phases (4 atoms): 26 s on 8 vCPUs (AMD EPYC).", "r²SCAN+rVV10 relaxations and elastic bands of a clean wall in the DFT code, with starts or steps proposed by the learned potential PET-MAD (36 atoms): 259 s on 8 vCPUs (AMD EPYC).", "r²SCAN+rVV10 single points, with a search for lower electronic states (36 atoms): 39 s on 8 vCPUs (AMD EPYC).", "r²SCAN+rVV10 relaxations of the alloy's two single domains, in the DFT code, with starts or steps proposed by the learned potential PET-MAD (216 atoms): 395 s on 16 vCPUs (AMD EPYC).", "r²SCAN+rVV10 relaxations of the alloy with the wall at one place, in the DFT code, with starts or steps proposed by the learned potential PET-MAD, 5 runs (216 atoms): 228 to 468 s each on 16 vCPUs (AMD EPYC, Intel Xeon).", "r²SCAN+rVV10 elastic bands of one step of the wall, in the DFT code, with starts or steps proposed by the learned potential PET-MAD, 3 runs (216 atoms): 1,439 to 1,903 s each on 16 vCPUs (AMD EPYC).", "r²SCAN+rVV10 single points, with a search for lower electronic states (216 atoms): 1,329 s on 16 vCPUs (AMD EPYC).", "r²SCAN relaxation of the unit cell, with starts or steps proposed by the learned potential PET-MAD, and its Berry phases (4 atoms): 22 s on 8 vCPUs (AMD EPYC).", "r²SCAN single points, with a search for lower electronic states (216 atoms): 1,259 s on 16 vCPUs (AMD EPYC).", "PBEsol relaxation of the unit cell, with starts or steps proposed by the learned potential PET-MAD, and its Berry phases (4 atoms): 20 s on 8 vCPUs (AMD EPYC).", "PBEsol single points, with a search for lower electronic states (216 atoms): 303 s on 16 vCPUs (AMD EPYC).", "LDA relaxation of the unit cell, with starts or steps proposed by the learned potential PET-MAD, and its Berry phases (4 atoms): 17 s on 8 vCPUs (AMD EPYC).", "LDA single points, with a search for lower electronic states (216 atoms): 277 s on 16 vCPUs (AMD EPYC).", "HSE06 relaxation of the unit cell, with starts or steps proposed by the learned potential PET-MAD (4 atoms): 19 s on 8 vCPUs (AMD EPYC).", "HSE06 single points, with a search for lower electronic states (216 atoms): 164 s on one H200."]}